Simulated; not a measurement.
{"formula": "Ba2Pt6ZnP", "space_group": "R-3m", "property": "relaxed structure and formation energy", "method": {"name": "r²SCAN", "program": "our DFT code", "known_error": "On alloys and other crystals with few anions or none in our tests, it missed measured formation enthalpies by 0.05 eV per atom and volumes by 1.5% on average. Its competing phases and elements may have used any of our builds. Put on one zero, their energies agreed within 0.13 meV per atom in nine of ten, but about one magnetic run in fifty ended in another state."}, "notes": ["A learned potential took the relaxation's first steps, and DFT finished it. No distortion of lower symmetry was looked for, except any that an order of spins or orbitals brings, so the crystal may be unstable against one.", "The values with spin–orbit coupling rest on a further run, with no atom moved. All the others leave it out. In our tests on six compounds, our DFT code and VASP differed by 0.01 eV per atom on average in the coupling's effect on the formation energy.", "The hull is built from a list of measured and predicted phases of these elements, in the same method. Most of those were relaxed by a learned potential and then loosely by DFT, which in a few left the potential's cell as it was.", "In our tests the cohesive energies of 22 transition metals missed by 0.4 eV per atom on average, and a compound carries its elements' errors in proportion.", "The states at the Fermi level are averaged over about 0.1 eV.", "The formation energy is relative to bcc Ba, fcc Pt, hcp Zn and black P (measured enthalpies usually start from red P or else from white P, which lies higher).", "Our list of phases has no other structure of this formula, so none was compared."], "structure": {"cell": {"a": 6.519, "c": 17.224}, "sites": [["Ba", "6c", 0, 0, 0.2916], ["Pt", "18h", 0.1371, 0.8629, 0.119], ["Zn", "3a", 0, 0, 0], ["P", "3b", 0, 0, 0.5]], "relaxed_in": "r²SCAN", "before_relaxation": {"source": "a calculated one from the Alexandria database", "space_group": "R-3m", "cell": {"a": 6.568, "c": 17.436}, "sites": [["Ba", "6c", 0, 0, 0.2911], ["Pt", "18h", 0.1373, 0.8627, 0.1191], ["Zn", "3a", 0, 0, 0], ["P", "3b", 0, 0, 0.5]]}}, "values": {"formation_energy_eV_per_atom": -0.801, "energy_above_hull_meV_per_atom": 41, "cohesive_energy_eV_per_atom": 5.1, "band_gap_eV": 0.0, "states_at_fermi_level_per_eV_per_atom": 0.52, "unenhanced_sommerfeld_coefficient_mJ_per_K2_per_mol_of_atoms": 1.21, "density_g_per_cm3": 12.12, "volume_Å3_per_atom": 21.13, "magnetic_order": "none", "formation_energy_with_spin_orbit_eV_per_atom": -0.761, "band_gap_with_spin_orbit_eV": 0.0, "states_at_fermi_level_with_spin_orbit_per_eV_per_atom": 0.48, "dimensions_of_bonding": 3, "is_polar": false, "nearest_neighbours_Å": {"Pt–P": 2.36, "Pt–Zn": 2.57, "Ba–Pt": 3.35}, "neighbours": {"Ba": "12 Pt (3 at 3.35, 6 at 3.54 and 3 at 3.55 Å), 1 P at 3.59 Å, 3 Zn at 3.83 Å and 3 Ba at 4.03 Å", "Pt": "1 P at 2.36 Å, 1 Zn at 2.57 Å, 4 Pt (2 at 2.68 and 2 at 2.76 Å) and 4 Ba (1 at 3.35, 2 at 3.54 and 1 at 3.55 Å)", "Zn": "6 Pt at 2.57 Å and 6 Ba at 3.83 Å [icosahedron]", "P": "6 Pt at 2.36 Å and 2 Ba at 3.59 Å [PPt₆Ba₂ cube]"}, "lowest_mixture_of_other_formulas": [{"formula": "Ba2Pt8P", "space_group": "Amm2", "share_of_atoms": 0.412, "formation_energy_eV_per_atom": -0.745, "structure_is_by_analogy": true}, {"formula": "BaPt3Zn2", "space_group": "P6/mmm", "share_of_atoms": 0.3, "formation_energy_eV_per_atom": -0.799, "structure_is_from": "Alexandria"}, {"formula": "BaPt2P", "space_group": "I4_1/amd", "share_of_atoms": 0.25, "formation_energy_eV_per_atom": -1.05, "structure_is_from": "Alexandria"}, {"formula": "BaPt2", "space_group": "Fd-3m", "share_of_atoms": 0.037, "formation_energy_eV_per_atom": -0.863, "structure_is_from": "the Materials Project"}], "energy_above_that_mixture_meV_per_atom": 41}, "notes_on_the_results": {"notes": ["No lower state came from starting with parallel spins."]}, "run_times": {"relaxation_and_ground_state": ["The learned potential PET-MAD, first guess at the structure, which DFT may not use (10 atoms): 18 s on 4 vCPUs (AMD EPYC).", "Our DFT code, r²SCAN single point, 5 runs (10 atoms): from 12 s (50 k-points, spin-polarised) to 24 s (196 k-points, spin-polarised, light settings) on 4 vCPUs (AMD EPYC), summing to 90 s.", "Our DFT code, r²SCAN relaxation (10 atoms, 6×6×6 k-mesh, 5 steps): 8 s on 16 vCPUs (AMD EPYC).", "Our DFT code, r²SCAN single point with band energies (10 atoms, 6×6×6 k-mesh, bands at 111 k-points): 17 s on 16 vCPUs (AMD EPYC).", "Our DFT code, r²SCAN single point with density of states (10 atoms, 108 k-points, 864-point k-mesh for the density of states): 12 s on 16 vCPUs (AMD EPYC).", "Our DFT code, r²SCAN+SOC single point with density of states (10 atoms, 108 k-points, 864-point k-mesh for the density of states): 27 s on 16 vCPUs (AMD EPYC).", "Together these used 24 vCPU-minutes."]}}